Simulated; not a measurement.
{"formula": "Cu", "space_group": "Fm-3m", "property": "sound speeds, the Debye temperature, and rough estimates of the thermal conductivity", "method": {"name": "Christoffel's equation for sound, starting from the crystal as relaxed in vdW-DF-cx", "program": "VASP 6.6.1", "run_in": "vdW-DF-cx", "by_quantity": ["Debye temperature, longitudinal speed of sound, transverse speed of sound: vdW-DF-cx, from the elastic constants"], "in_general": "The elastic constants, from strained cells in the ground state's own method, give the speeds and the Debye temperature. Cahill's model gives the conductivity of a glass, and Slack's formula a rough one for the crystal, with no scattering calculated and the anharmonicity guessed from Poisson's ratio. In our test on 51 measured crystals, with r²SCAN's elastic constants, Slack's was typically off by a factor of 2.6, either way. The ground state's own program gives the stresses. Our own scripts fit the elastic constants to them, and apply the published formulas."}, "values": {"longitudinal_sound_speed_of_a_polycrystal_in_km/s": 5.06, "shear_sound_speed_of_a_polycrystal_in_km/s": 2.49, "Debye_mean_of_the_sound_speeds_in_km/s": 2.74, "highest_sound_speed_in_any_direction_in_km/s": 5.5, "lowest_sound_speed_in_any_direction_in_km/s": 1.78, "acoustic_impedance_of_a_polycrystal_in_MRayl": 46.6, "Debye_temperature_from_the_elastic_constants_in_K": 362, "least_lattice_thermal_conductivity_at_300_K_by_Cahill's_model_in_W/(m_K)": 0.97, "lattice_thermal_conductivity_at_300_K_by_Slack's_formula_in_W/(m_K)": null}, "structure": {"cell": {"a": 3.58}, "sites": [["Cu", "4a", 0, 0, 0]], "relaxed_in": "vdW-DF-cx", "starting_structure": "a measured one from the Crystallography Open Database"}, "notes_on_the_results": {"notes": ["Sound, from the elastic constants by VASP's vdW-DF-cx: in a polycrystal 5.06 km/s lengthwise and 2.49 in shear, from a bulk modulus of 160 GPa, a shear modulus of 57.0 GPa and a density of 9.20 g/cm³. Its acoustic impedance is 46.6 MRayl.", "The three waves' speeds in km/s are 4.65, 3.11 and 3.11 along a. Over all directions they range from 1.78 to 5.50.", "Debye temperature: 362 K, from a mean speed of 2.74 km/s, which is over the single crystal's directions and weights the slowest waves most.", "Cahill's model gives 0.97 W/(m K) at 300 K for the conductivity that its lattice would have as a glass, which is roughly the least that it could have.", "In vdW-DF-cx it is a metal, whose electrons carry and scatter heat, so Slack's estimate is left out."]}, "run_times": {"this_calculation": ["The learned potential PET-OMat, finite-difference Hessian to precondition DFT's relaxation, 2 runs (1 atom): 1 to 2 s each on 4 vCPUs (AMD EPYC).", "VASP, vdW-DF-cx relaxation in a fixed cell for the elastic constants, 2 runs (1 atom, 32×32×32 k-mesh, 1 step): 1.8 to 2.1 min each on 16 vCPUs.", "Together these used 63 vCPU-minutes."]}}